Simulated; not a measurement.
{"formula": "Pr2Te4O11", "space_group": "C2/c", "property": "band gap", "method": {"name": "HSE06, without phonons or spin–orbit coupling, but for the values that name the coupling", "program": "our DFT code"}, "notes": ["HSE06's band edges were sought on its k-mesh, at points where the ground state's bands lie at or near their edges, and where its own levels pointed to a narrower gap. So a place that symmetry doesn't fix is usually taken from those bands, and is only rough.", "Real 4f levels can lie within the gap, and absorb light below it.", "Coordinates of k are in the reciprocal axes of the conventional cell.", "The remaining notes are on the crystal's structure and ground state.", "Pr is calculated as trivalent, with its 4f electrons held in the core, so their moment and levels are left out. Its PAW file is pslibrary's, regenerated with an added f projector that was set by agreement with VASP.", "Pr's filled 4f level can really lie above the anions' bands, and narrow the gap greatly. Pr₂O₃'s measured optical gap is 3.9 eV (quoted by Boust et al., arXiv:2110.00400), while in our test HSE06 gave 5.3 with Pr's 4f shell frozen.", "The ground state's values with spin–orbit coupling are our DFT code's without it, plus the changes that VASP finds in r²SCAN, since our DFT code can't add it with our PAW files that hold 4f electrons in the core."], "values": {"band_gap_eV": 4.66, "gap_type": "indirect", "valence_top_at": "Γ", "conduction_bottom_at": "near k = (0, 0.57, 0)", "least_direct_gap_eV": 4.84, "least_direct_gap_at": "near k = (1, 0.34, 0)", "band_gap_with_spin_orbit_eV": 4.63, "least_direct_gap_with_spin_orbit_eV": 4.81}, "structure": {"cell": {"a": 12.756, "b": 5.283, "c": 16.475, "beta": 105.44}, "sites": [["Pr", "8f", 0.1178, 0.2449, 0.0375], ["Te", "8f", 0.1184, 0.2261, 0.7011], ["Te", "8f", 0.1319, 0.2205, 0.3727], ["O", "4e", 0, 0.6522, 0.25], ["O", "8f", 0.0255, 0.0953, 0.6008], ["O", "8f", 0.0734, 0.3765, 0.4531], ["O", "8f", 0.1456, 0.45, 0.1716], ["O", "8f", 0.2073, 0.0389, 0.9421], ["O", "8f", 0.2515, 0.4312, 0.3727]], "relaxed_in": "r²SCAN", "starting_structure": "a measured one from the Crystallography Open Database"}, "ground_state": {"method": "r²SCAN", "program": "our DFT code", "energy_above_hull_meV_per_atom": 0, "band_gap_eV": 3.84, "band_gap_with_spin_orbit_eV": 3.81, "magnetic_order_without_4f_moments": "none"}, "notes_on_the_results": {"notes": ["The gap with spin–orbit coupling is HSE06's, less the 0.03 eV that the coupling takes from the gap in VASP's r²SCAN on this structure. That is only an estimate. The least direct gap with it is estimated in the same way. The coupling can't be added in our DFT code, since our PAW files with 4f electrons in the core are only scalar-relativistic."], "on_the_method": {"known_error": "In our tests on crystals other than halides to which it gave 4 to 6 eV, HSE06 missed 14 measured band gaps by 0.4 eV on average, nearly always too narrow, and 28 edges of absorption by as much, either way."}}, "run_times": {"this_property": ["Our DFT code, HSE06 single point with band energies (34 atoms, 15 k-points, bands at 10 k-points): 6.1 min on 16 vCPUs (AMD EPYC)."]}}